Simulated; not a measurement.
{"formula": "VCoCuAl", "space_group": "F-43m", "property": "optical response and colour of a metal", "method": {"name": "r²SCAN", "program": "dft", "known_error": "In our tests on 21 metals, its reflectance near 633 nm missed the measured one by 4 percentage points in the median, but by 19 to 28 in copper, TiN and AuAl₂, and in an earlier test by 38 in VN."}, "notes": ["The spectrum is that of independent particles, without local fields or spin–orbit coupling. The free electrons' damping isn't calculated, but taken as 0.1 eV. The transitions between bands are smeared by 0.1 eV, and their lifetimes, which would smooth peaks and dips, are left out.", "A reflectance is a flat surface's at normal incidence, and the colour is that of its mirror reflection in daylight. They and ε are means over polarisations. The film is free-standing and has that mean ε, and the sunlight is AM1.5G. The sphere is far smaller than the wavelength, and a value for a range is a mean over photon energy. The dip is the lowest clear local minimum from 390 to 750 nm, and its place is only rough.", "The remaining notes are on the crystal's structure and ground state.", "r²SCAN puts the magnetic metals Cr, Fe and Co too low in energy beside many of their compounds, so one that has been made can seem unstable, most of all where that element is among its competing phases.", "r²SCAN can give a metal moments that are too large, or that the real one lacks, and can choose the wrong order."], "caution": "Some of these results are doubtful; see the notes after them.", "structure": {"cell": {"a": 5.789}, "sites": [["V", "4a", 0, 0, 0], ["Co", "4c", 0.25, 0.25, 0.25], ["Cu", "4d", 0.75, 0.75, 0.75], ["Al", "4b", 0.5, 0.5, 0.5]], "relaxed_in": "r²SCAN", "starting_structure": "a calculated one from the Alexandria database"}, "values": {"unscreened_plasma_energy_of_free_electrons_eV": null, "lowest_plasmon_eV": null, "interband_onset_eV": null, "reflectance_percent": {"450 nm": 54, "550 nm": 48, "633 nm": 46, "650 nm": 46}, "permittivity_at_633_nm": {"ε1": 6.2, "ε2": 16}, "dip_in_reflectance": {"wavelength_nm": 630, "reflectance_percent": 46}, "interband_ε2": {"0.5 eV": 51, "0.75 eV": 54, "1 eV": 55, "1.25 eV": 37, "1.5 eV": 27, "2 eV": 17, "3 eV": 21, "5 eV": 7.4}, "colour_CIELAB": {"L*": 74, "a*": 1, "b*": -5, "C*": 5}, "sunlight_absorbed_by_an_opaque_piece_percent": 44, "daylight_through_a_10_nm_film_percent": 24, "width_of_hyperbolic_range_eV": null, "absorption_of_a_small_sphere_in_water_um2_per_um3": {"400 to 700 nm": 11, "700 to 1350 nm": 4.8}, "mean_interband_ε2_from_800_to_2500_nm": 45}, "ground_state": {"method": "r²SCAN", "program": "dft", "energy_above_hull_meV_per_atom": 115, "magnetic_order": "antiferromagnetic"}, "notes_on_the_results": {"notes": ["In this method it is a semimetal, whose few free carriers depend on how the Fermi level is smeared. Their plasma energy comes out about 0.9 eV, which is too rough to count as a value, and the plasmon gets none either.", "Up to 8 eV, the mean ε₂ of the transitions between bands has local peaks of 64 at 0.9 eV, 24 at 2.8 eV, 10 at 6.0 eV and 9.2 at 6.8 eV. It is already over 1 at 0.3 eV, the lowest energy that is looked at, so no onset is given.", "At 633 nm, depending on the polarisation, the reflectance runs from 44 to 46%, a contrast of 2 points.", "The absorption of a small sphere of it in water has no strong, clear peak between 0.5 and 5 eV, but rises to 63 μm² per μm³ by 5 eV. The sphere's plasmon needs ε₁ near −3.5 and a small ε₂.", "From 5.04 eV to 5.34 eV, ε₁ is negative for one polarisation and positive for another, and that is the widest of several such stretches. But to count as hyperbolic it has to be larger in size than ε₂ in both, and no such range is 0.05 eV wide. Within that stretch it comes nearest at 5.09 eV, where ε is −0.65 + 7.5i at 35° from c and 0.62 + 6.8i at 55° from c.", "r²SCAN puts the filled d bands of Cu too high, so any transitions from them begin too low, in a true metal by some tenths of an eV. These are the figures of the magnetic order that is given, and can change much with that order. The plasma energy and colour can be far off if the moments are false. Its magnetic order, with its orbitals, has less symmetry than the structure, and so adds to any difference between polarisations. Domains, or warmth, would average that part out.", "The order of its spins splits polarisations that the structure makes alike, so its contrast between polarisations and any hyperbolic range may owe something to that order, and aren't given as values.", "The remaining notes are on the crystal's structure and ground state.", "In its magnetic order, a distortion strains the crystal by up to 0.3% and shifts atoms by up to 0.01 Å, which is averaged out in the structure that is given."]}, "run_times": {"this_property": ["r²SCAN single point with independent-particle optics (8 atoms, 2,048 k-points, 105 bands, k·p interpolation between the k-points, spin-polarised): 71 s on 16 vCPUs (AMD EPYC)."]}}